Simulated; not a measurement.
{"formula": "Bi2MgHfO6", "space_group": "R3", "property": "dielectric response", "method": {"name": "r²SCAN perturbation theory, at 0 K", "program": "dft", "known_error": "In our tests of r²SCAN on salts of Pb or Bi, without spin–orbit coupling, the static permittivity was typically 17% from the measured one and up to 68% (12 crystals), and no electronic permittivity under 10 was compared with a measurement."}, "notes": ["r²SCAN can greatly overstate the polar distortion of a salt of Pb or Bi, and the frequencies and the static permittivity may then be well off.", "The indices and the reflectance, at normal incidence, hold well below the gap and above the vibrations, and the polarisability is by Clausius and Mossotti's relation. A single permittivity is a mean over directions, and the single index and the reflectance follow from the mean electronic permittivity. The principal indices are listed lowest first, and the birefringence is their spread.", "Tensors have x along a and y in the plane of a and b, and a Born tensor is that of the atom at its site's listed position, with a row for each direction of the field. An element's sites are numbered in the structure's order.", "The listed frequencies are harmonic, at Γ and transverse, with each degenerate set given once. Stability away from Γ wasn't calculated.", "The static permittivity is for a cell that keeps its shape, so it leaves out any part from a piezoelectric strain.", "The remaining notes are on the crystal's structure and ground state.", "With spin–orbit coupling a gap in r²SCAN is usually too narrow, so it needn't be nearer the real one than the gap without."], "caution": "Some of these results are doubtful; see the notes after them.", "values": {"static_permittivity": 35.6, "electronic_permittivity": 5.16, "ionic_permittivity": 30.4, "refractive_index": 2.27, "principal_refractive_indices": [2.235, 2.291, 2.291], "birefringence": 0.057, "reflectance_below_the_gap": 0.151, "electronic_polarisability_Å3_per_formula_unit": 18.8, "static_permittivity_tensor": [[40.8, 0, 0], [0, 40.8, 0], [0, 0, 25.0]], "electronic_permittivity_tensor": [[5.25, 0, 0], [0, 5.25, 0], [0, 0, 4.99]], "born_charges_e": [{"site": "Bi1", "mean": 4.39, "tensor": [[4.23, 0.4, 0], [-0.4, 4.23, 0], [0, 0, 4.7]]}, {"site": "Bi2", "mean": 4.62, "tensor": [[4.98, -0.51, 0], [0.51, 4.98, 0], [0, 0, 3.9]]}, {"site": "Mg", "mean": 2.32, "tensor": [[2.36, 0.04, 0], [-0.04, 2.36, 0], [0, 0, 2.25]]}, {"site": "Hf", "mean": 4.6, "tensor": [[4.76, 0.4, 0], [-0.4, 4.76, 0], [0, 0, 4.27]]}, {"site": "O1", "mean": -2.59, "tensor": [[-2.57, -0.73, 0.58], [-0.36, -2.53, 0.15], [0.56, 0.05, -2.65]]}, {"site": "O2", "mean": -2.72, "tensor": [[-3.08, 0.57, 0.49], [0.42, -2.7, 0.69], [0.34, 0.82, -2.39]]}], "infrared_active_frequencies_cm-1": [72, 106, 127, 146, 215, 219, 268, 271, 306, 320, 325, 343, 374, 472, 482, 530, 534, 696], "permittivity_that_each_adds": [8.25, 0.2, 6.24, 2.93, 1.08, 5.21, 0.0, 1.51, 1.15, 1.13, 1.23, 0.72, 0.17, 0.04, 0.05, 0.44, 0.03, 0.0], "other_optical_frequencies_cm-1": [], "highest_polar_longitudinal_frequency_cm-1": 697}, "structure": {"cell": {"a": 5.723, "c": 14.336}, "sites": [["Bi", "3a", 0, 0, 0], ["Bi", "3a", 0, 0, 0.4974], ["Mg", "3a", 0, 0, 0.7142], ["Hf", "3a", 0, 0, 0.2148], ["O", "9b", 0.0991, 0.3613, 0.7781], ["O", "9b", 0.1048, 0.7502, 0.2783]], "relaxed_in": "r²SCAN", "starting_structure": "a guess, made by putting other elements into a known structure and scaling its cell"}, "ground_state": {"method": "r²SCAN", "program": "dft", "energy_above_hull_meV_per_atom": 39, "magnetic_order": "none"}, "notes_on_the_results": {"notes": ["The k-mesh may be coarse for the vibrations. It wasn't refined further, since a small error in their forces would change the static permittivity by under 4%.", "Of the 30.4 that the ions add to the mean permittivity, 8.25 comes from the vibration at 72 cm⁻¹ (kinetic energy 83% Bi), 6.24 from that at 127 cm⁻¹ (50% Bi, 31% Hf and 18% O) and 5.21 from that at 219 cm⁻¹ (74% O and 21% Hf). The polar vibrations' mean frequency, weighted by what each adds and taken over inverse squares, is 114 cm⁻¹.", "The lowest optical vibration's kinetic energy is 83% Bi, and the highest one's 100% O.", "The remaining notes are on the crystal's structure and ground state.", "Without spin–orbit coupling, a wide gap in r²SCAN of an oxide of Bi is typically within about 10% of the measured edge of absorption."]}, "run_times": {"this_property": ["r²SCAN DFPT Γ-point phonons, permittivity and Born charges with their ground state (10 atoms, 4×4×4 k-mesh, further k-points of its own for the field's response): 23 s on 16 vCPUs (Intel Xeon)."]}}